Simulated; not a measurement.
{"formula": "BaSrAuZn", "space_group": "Amm2", "property": "plasma frequency and Fermi velocity", "method": {"name": "r²SCAN", "program": "The DFT code and BoltzTraP2 26.3.1", "known_error": "In our tests on 28 metals, its plasma frequencies missed the measured ones by 13% in the median and were mostly too high, most of all in the magnets Fe and FeSn, at 1.7 and 2.6 times the measured."}, "notes": ["BoltzTraP2 interpolated the bands from 268 irreducible k-points. The sums over the Fermi surface are at 300 K, without spin–orbit coupling. The plasma frequency is Drude's, unscreened. All electrons are taken to have one mean free path λ, which isn't calculated. Correlations that make electrons heavier are left out."], "structure": {"cell": {"a": 4.6, "b": 4.697, "c": 12.065}, "sites": [["Ba", "2a", 0, 0, 0], ["Sr", "2b", 0.5, 0, 0.2839], ["Au", "2a", 0, 0, 0.7084], ["Zn", "2b", 0.5, 0, 0.593]], "relaxed_in": "r²SCAN", "starting_structure": "a calculated one from the Alexandria database"}, "values": {"plasma_frequency_eV": 3.32, "rms_fermi_velocity_1e5_m_per_s": 4.36, "resistivity_times_mean_free_path_1e-16_ohm_m2": 21.6, "lowest_plasma_frequency_eV": 2.24, "highest_plasma_frequency_eV": 3.87, "resistivity_times_mean_free_path_along_best_axis_1e-16_ohm_m2": 17.1, "resistivity_times_mean_free_path_along_worst_axis_1e-16_ohm_m2": 42.4}, "ground_state": {"method": "r²SCAN", "program": "dft", "energy_above_hull_meV_per_atom": 23, "magnetic_order": "none"}, "notes_on_the_results": {"notes": ["The plasma frequency is 3.87 eV along a, 3.61 along b and 2.24 along c, with a root mean square of 3.32. On their own k-mesh, these sums have 0.72 states per eV and atom at the Fermi level.", "The resistivity times λ is 17.1 × 10⁻¹⁶ Ω m² along a, 17.7 along b and 42.4 along c, with a harmonic mean of 21.6."]}, "run_times": {"this_property": ["r²SCAN single point with band energies, 3 runs (4 atoms, 420 k-points): from 22 s (bands at 106 k-points) to 24 s (bands at 320 k-points) on 4 vCPUs (AMD EPYC), summing to 70 s.", "BoltzTraP2, band interpolation and Boltzmann transport, 2 runs (4 atoms, 4 bands): 3 s (106 irreducible k-points) and 4 s (268 irreducible k-points) on 4 vCPUs (AMD EPYC).", "Together these used 5.1 vCPU-minutes."]}}